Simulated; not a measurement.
{"formula": "Ba4CaHf3O12", "space_group": "Im-3m", "property": "magnetic ordering temperature, exchange couplings and magnons", "method": {"name": "r²SCAN linear response, with a classical Monte Carlo", "program": "The DFT code and UppASD 6.0.2"}, "notes": ["These values belong to the calculated collinear order, which may well not be the real one, and another order would have others.", "The spins are turned slightly, with all the electrons free to relax, and the energy is mapped on E = −Σ J e·e over pairs of unit vectors, so a positive J favours parallel spins.", "The Curie–Weiss temperature is much rougher than an ordering temperature, and can have the wrong sign where couplings compete.", "A coupling's neighbours are the number of such pairs that an atom of its first site has, on average.", "An element's sites are numbered as they come in the structure.", "The values leave out spin–orbit coupling.", "The remaining notes are on the crystal's structure and ground state.", "r²SCAN can give a metal moments that are too large, or that the real one lacks, and can choose the wrong order."], "caution": "Some of these results are doubtful; see the notes after them.", "values": {"curie_temperature_K": 121, "mean_field_temperature_K": 240, "curie_weiss_temperature_K": 219, "model_keeps_the_order": true, "magnon_bandwidth_meV": 828, "spin_wave_stiffness_meV_Å2": 1420, "exchange_stiffness_pJ_per_m": 3.7, "mean_spins_with_what_they_induce_μB": {"O1": 0.09, "O2": 0.24}, "chief_couplings": [{"pair": "O1–O2", "distance_Å": 2.92, "neighbours": 4, "J_meV": 2.7}, {"pair": "O1–O2", "distance_Å": 5.92, "neighbours": 4, "J_meV": 1.0}, {"pair": "O1–O1", "distance_Å": 3.0, "neighbours": 4, "J_meV": 1.9}, {"pair": "O2–O2", "distance_Å": 3.15, "neighbours": 4, "J_meV": 3.0}, {"pair": "O2–O2", "distance_Å": 4.02, "neighbours": 1, "J_meV": 27.0}, {"pair": "O2–O2", "distance_Å": 4.45, "neighbours": 1, "J_meV": 10.1}, {"pair": "O2–O2", "distance_Å": 8.47, "neighbours": 2, "J_meV": 4.8}, {"pair": "O2–O2", "distance_Å": 8.47, "neighbours": 4, "J_meV": 0.3}]}, "structure": {"cell": {"a": 8.474}, "sites": [["Ba", "8c", 0.25, 0.25, 0.25], ["Ca", "2a", 0, 0, 0], ["Hf", "6b", 0, 0.5, 0.5], ["O", "12d", 0.25, 0, 0.5], ["O", "12e", 0.2629, 0, 0]], "relaxed_in": "r²SCAN", "starting_structure": "a calculated one from the Alexandria database"}, "ground_state": {"method": "r²SCAN", "program": "dft", "energy_above_hull_meV_per_atom": 125, "magnetic_order": "ferromagnetic", "kind_of_order_is_decided_in_this_method": false}, "notes_on_the_results": {"notes": ["No d or f shell in it has a moment of over 0.25 μB, so the model takes the atoms with the largest moments for its spins. Such moments needn't act as rigid spins, so its temperatures may be far off.", "An oxide or a halide without a gap is often a false metal, whose couplings can be far from the real crystal's.", "In this calculation it is a metal.", "All of one atom's couplings add up to: O1 +24.0, O2 +66.6 meV. The model fades them out between 12 and 24 Å, and each sum is of the faded ones, though the chief couplings are given whole.", "In the model this order is stable against every small turn, so no spiral, canting or other order lies lower.", "Moments this small change their size as they turn, which the model leaves out, so the temperatures may be wrong by a factor of two or more.", "The magnons are from linear spin-wave theory without anisotropy. The higher magnons would be broadened by the electrons' spin flips. The model holds these small moments at a fixed size, so its magnons may be far off.", "The response is on a k-mesh of 343 points, with a smearing of 0.1 eV.", "A metal's distant couplings converge slowly. In our test on 142 metals of up to 16 atoms, by the force theorem, a k-mesh 1.5 times as fine, with the couplings faded out by 36 Å, changed the mean-field temperature by a median 1%. It changed those stiffnesses and magnon speeds that we would give as values by a median 3%, and one in ten by over 14%, and it reversed the order's stability against small turns in 9 of the metals.", "The remaining notes are on the crystal's structure and ground state.", "The magnetic order is undecided, since the lowest states are too close to rank with confidence.", "The ground state's Fermi level lies about 0.3 eV below a gap of about 4.6 eV, with 2 holes between them for every 20 atoms. The crystal's carriers and moments are those of holes in its anions' p bands. A functional without exact exchange spreads such holes too far, and so can a hybrid on the same symmetric structure. A real crystal would probably trap them, on single anions or in bonds between two, and not be a magnetic metal."]}, "run_times": {"this_property": ["r²SCAN single point (20 atoms, 4×4×4 k-mesh, spin-polarised, light settings): 28 s on 4 vCPUs (Intel Xeon).", "r²SCAN single point with exchange couplings (20 atoms, 7×7×7 k-mesh, spin-polarised): 7.4 min on 16 vCPUs (Intel Xeon).", "UppASD, classical Heisenberg Monte Carlo temperature scan with the model's ground state and spin waves (12 spins and 13,716 couplings per cell, supercells of some thousands of spins): 6.0 min on 4 vCPUs (AMD EPYC).", "Together these used 2.4 vCPU-hours."]}}